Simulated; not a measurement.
{"formula": "La3Sc7Pt4", "space_group": "C2/m", "property": "relaxed structure and formation energy", "method": {"name": "r²SCAN", "program": "dft", "known_error": "On alloys and other crystals with few anions or none in our tests, it missed measured formation enthalpies by 0.05 eV per atom and volumes by 1.5% on average. Its competing phases and elements may have used any of our builds. Put on one zero, their energies agreed within 0.13 meV per atom in nine of ten, but about one magnetic run in fifty ended in another state."}, "notes": ["A learned potential took the relaxation's first steps, and DFT finished it. No distortion of lower symmetry was looked for, except any that an order of spins or orbitals brings, so the crystal may be unstable against one.", "The values with spin–orbit coupling rest on a further run, with no atom moved. All the others leave it out.", "The hull is built from a list of measured and predicted phases of these elements, in the same method. Most of those were relaxed by a learned potential and then loosely by DFT, which in a few left the potential's cell as it was.", "In our tests the cohesive energies of 22 transition metals missed by 0.4 eV per atom on average, and a compound carries its elements' errors in proportion.", "The states at the Fermi level are averaged over about 0.1 eV.", "A label such as La1 counts that element's sites, in the structure's order.", "The formation energy is relative to double hcp La, hcp Sc (ferromagnetic in r²SCAN, unlike the real metal; the moments lower that metal by about 40 meV per Sc atom) and fcc Pt.", "Our list of phases has no other structure of this formula, so none was compared."], "structure": {"cell": {"a": 16.966, "b": 4.645, "c": 10.422, "beta": 126.66}, "sites": [["La", "2a", 0, 0, 0], ["La", "4i", 0.3114, 0, 0.3122], ["Sc", "2c", 0, 0, 0.5], ["Sc", "4i", 0.1652, 0, 0.4235], ["Sc", "4i", 0.3033, 0, 0.9629], ["Sc", "4i", 0.492, 0, 0.7079], ["Pt", "4i", 0.1089, 0, 0.8465], ["Pt", "4i", 0.3357, 0, 0.7211]], "relaxed_in": "r²SCAN", "before_relaxation": {"source": "a calculated one from the Alexandria database", "space_group": "C2/m", "cell": {"a": 16.967, "b": 4.661, "c": 10.393, "beta": 126.43}, "sites": [["La", "2a", 0, 0, 0], ["La", "4i", 0.312, 0, 0.3131], ["Sc", "2c", 0, 0, 0.5], ["Sc", "4i", 0.1647, 0, 0.4236], ["Sc", "4i", 0.3042, 0, 0.964], ["Sc", "4i", 0.4917, 0, 0.7076], ["Pt", "4i", 0.1084, 0, 0.8451], ["Pt", "4i", 0.3359, 0, 0.7228]]}}, "values": {"formation_energy_eV_per_atom": -0.806, "energy_above_hull_meV_per_atom": 80, "cohesive_energy_eV_per_atom": 5.29, "band_gap_eV": 0.0, "states_at_fermi_level_per_eV_per_atom": 1.07, "unenhanced_sommerfeld_coefficient_mJ_per_K2_per_mol_of_atoms": 2.52, "density_g_per_cm3": 7.62, "volume_Å3_per_atom": 23.53, "magnetic_order": "none", "formation_energy_with_spin_orbit_eV_per_atom": -0.808, "band_gap_with_spin_orbit_eV": 0.0, "states_at_fermi_level_with_spin_orbit_per_eV_per_atom": 1.1, "dimensions_of_bonding": 3, "is_polar": false, "nearest_neighbours_Å": {"Sc–Pt": 2.7, "La–Pt": 3.08}, "neighbours": {"La1": "6 Pt (2 at 3.08 and 4 at 3.45 Å, the nearest two 180° apart) and 6 Sc (2 at 3.54 and 4 at 3.77 Å)", "La2": "4 Pt (2 at 3.27 and 2 at 3.55 Å) and 10 Sc at 3.28 to 3.56 Å", "Sc1": "2 Pt at 2.91 Å (180° apart), 6 Sc (4 at 3.23 and 2 at 3.34 Å) and 4 La at 3.46 Å [cuboctahedron]", "Sc2": "3 Pt (1 at 2.70 and 2 at 2.76 Å), 5 Sc (2 at 3.17, 2 at 3.28 and 1 at 3.34 Å) and 4 La (1 at 3.31, 2 at 3.44 and 1 at 3.54 Å)", "Sc3": "4 Pt (1 at 2.75, 2 at 2.83 and 1 at 2.88 Å), 3 Sc (1 at 3.10 and 2 at 3.31 Å) and 3 La (2 at 3.28 and 1 at 3.56 Å)", "Sc4": "3 Pt (1 at 2.74 and 2 at 2.83 Å), 5 Sc (1 at 3.10, 2 at 3.17 and 2 at 3.23 Å) and 4 La (1 at 3.36, 1 at 3.46 and 2 at 3.77 Å)", "Pt1": "6 Sc (1 at 2.75, 4 at 2.83 and 1 at 2.91 Å) and 3 La (1 at 3.08 and 2 at 3.55 Å)", "Pt2": "5 Sc at 2.70 to 2.88 Å and 4 La (2 at 3.27 and 2 at 3.45 Å)"}, "lowest_mixture_of_other_formulas": [{"formula": "Sc2Pt", "space_group": "Pnma", "share_of_atoms": 0.75, "formation_energy_eV_per_atom": -1.047, "structure_is_from": "the Materials Project"}, {"formula": "La", "share_of_atoms": 0.131}, {"formula": "La7Pt3", "space_group": "P6_3mc", "share_of_atoms": 0.119, "formation_energy_eV_per_atom": -0.844, "structure_is_from": "the Materials Project"}], "energy_above_that_mixture_meV_per_atom": 80}, "notes_on_the_results": {"notes": ["No lower state came from starting with parallel or opposed spins. The first, coarse run had moments, which died in the relaxation."]}, "run_times": {"relaxation_and_ground_state": ["The learned potential PET-MAD, first guess at the structure, which DFT may not use (14 atoms): 9 s on 4 vCPUs (AMD EPYC).", "r²SCAN single point, 4 runs (14 atoms): from 18 s (120 k-points, light settings) to 48 s (36 k-points, spin-polarised) on 4 vCPUs (Intel Xeon), summing to 1.8 min.", "r²SCAN single point, 18 runs: from 19 s (14 atoms, 120 k-points, spin-polarised, light settings) to 3.7 min (28 atoms, 60 k-points, spin-polarised, light settings) on 16 vCPUs, summing to 15 min.", "r²SCAN relaxation, 2 runs (14 atoms, 135 k-points, spin-polarised, 7 steps): 95 s to 2.1 min each on 16 vCPUs (Intel Xeon).", "r²SCAN single point with band energies (14 atoms, 135 k-points, bands at 218 k-points): 61 s on 16 vCPUs (Intel Xeon).", "r²SCAN single point with density of states (14 atoms, 81 k-points, 648-point k-mesh for the density of states): 18 s on 16 vCPUs (Intel Xeon).", "r²SCAN+SOC single point with density of states (14 atoms, 81 k-points, 648-point k-mesh for the density of states): 56 s on 16 vCPUs (AMD EPYC).", "Together these used 5.6 vCPU-hours."]}}